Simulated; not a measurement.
{"formula": "SrMo2Si2C", "space_group": "P4/mmm", "property": "electric field gradients and quadrupole couplings", "method": {"name": "r²SCAN", "program": "dft", "known_error": "In our tests on 74 crystals, 83 quadrupole couplings of various elements lay typically 10% from the measured ones, and within 25% four times in five, though small ones can be far off."}, "notes": ["The gradients are for atoms at rest. Vzz is the tensor's principal value of largest size. A coupling is the size of eQVzz/h, for the isotope's tabulated quadrupole moment Q (Stone, IAEA, INDC(NDS)-0833, 2021)."], "caution": "Some of these results are doubtful; see the notes after them.", "structure": {"cell": {"a": 4.213, "c": 5.594}, "sites": [["Sr", "1a", 0, 0, 0], ["Mo", "2e", 0, 0.5, 0.5], ["Si", "2h", 0.5, 0.5, 0.2258], ["C", "1b", 0, 0, 0.5]], "relaxed_in": "r²SCAN", "starting_structure": "a calculated one from the Alexandria database"}, "values": {"sites": {"Sr": {"Vzz_1e21_V_per_m2": -5.94, "asymmetry": 0.0, "isotope": "87Sr", "quadrupole_coupling_size_MHz": 43.8, "highest_NQR_line_MHz": 7.31}, "Mo": {"Vzz_1e21_V_per_m2": 17.3, "asymmetry": 0.45, "Vzz_axis": "along c", "isotope": "95Mo", "quadrupole_coupling_size_MHz": 9.22, "highest_NQR_line_MHz": 2.67}, "Si": {"Vzz_1e21_V_per_m2": 1.34, "asymmetry": 0.0}, "C": {"Vzz_1e21_V_per_m2": 2.81, "asymmetry": 0.0}}}, "ground_state": {"method": "r²SCAN", "program": "dft", "energy_above_hull_meV_per_atom": 71, "magnetic_order": "none"}, "notes_on_the_results": {"notes": ["By Löwdin's projections, Mo's d orbitals hold 5.25 electrons, and dxy + dx²−y² − (dxz + dyz)/2 − dz² is −0.04, with z along the axis of Vzz. These counts move charge from anions to cations, so they compare only between sites with like neighbours, and to about 0.03 electron. A positive imbalance makes Vzz more positive, but uneven p orbitals, which aren't counted, often outweigh it.", "At Sr, Si and C, a coarser mesh of k-points may change the gradient by up to a quarter, or by 0.04 × 10²¹ V/m² where it is small."]}, "run_times": {"this_property": ["r²SCAN single point with electric field gradients (6 atoms, 3,920 k-points): 9 s on 16 vCPUs (Intel Xeon).", "r²SCAN single point with electric field gradients (6 atoms, 1,936 k-points): 15 s on 4 vCPUs (AMD EPYC).", "r²SCAN single point (6 atoms, 864 k-points): 11 s on 4 vCPUs (AMD EPYC).", "Together these used 4.1 vCPU-minutes."]}}